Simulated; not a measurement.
{"formula": "FeIrAs4", "space_group": "P2/m", "property": "plasma frequency and Fermi velocity", "method": {"name": "r²SCAN", "program": "The DFT code and BoltzTraP2 26.3.1", "known_error": "In our tests on 28 metals, its plasma frequencies missed the measured ones by 13% in the median and were mostly too high, most of all in the magnets Fe and FeSn, at 1.7 and 2.6 times the measured."}, "notes": ["BoltzTraP2 interpolated the bands from 779 irreducible k-points. The sums over the Fermi surface are at 300 K, without spin–orbit coupling. The plasma frequency is Drude's, unscreened. All electrons are taken to have one mean free path λ, which isn't calculated. Correlations that make electrons heavier are left out.", "These are the figures of the magnetic order that is given, and can change much with that order.", "The remaining notes are on the crystal's structure and ground state.", "r²SCAN puts the magnetic metals Cr, Fe and Co too low in energy beside many of their compounds, so one that has been made can seem unstable, most of all where that element is among its competing phases.", "r²SCAN can give a metal moments that are too large, or that the real one lacks, and can choose the wrong order."], "caution": "The crystal's structure or ground state is in some doubt; see the notes after the results.", "values": {"plasma_frequency_eV": 1.95, "rms_fermi_velocity_1e5_m_per_s": 4.02, "resistivity_times_mean_free_path_1e-16_ohm_m2": 53.9, "lowest_plasma_frequency_eV": 0.92, "highest_plasma_frequency_eV": 2.96, "resistivity_times_mean_free_path_along_best_axis_1e-16_ohm_m2": 23.2, "resistivity_times_mean_free_path_along_worst_axis_1e-16_ohm_m2": 248}, "structure": {"cell": {"a": 5.251, "b": 3.098, "c": 6.053, "beta": 89.97}, "sites": [["Fe", "1a", 0, 0, 0], ["Ir", "1h", 0.5, 0.5, 0.5], ["As", "2m", 0.1677, 0, 0.6434], ["As", "2n", 0.312, 0.5, 0.1244]], "relaxed_in": "r²SCAN", "starting_structure": "a calculated one, made by putting other elements into a structure from the Materials Project or the Crystallography Open Database and relaxing it with the learned potential PET-OMat"}, "ground_state": {"method": "r²SCAN", "program": "dft", "energy_above_hull_meV_per_atom": 68, "magnetic_order": "antiferromagnetic", "kind_of_order_is_decided_in_this_method": false}, "notes_on_the_results": {"notes": ["The plasma frequency is 2.96 eV along b, 1.34 at 17° from [10−1] and 0.92 at 24° from a, with a root mean square of 1.95. On their own k-mesh, these sums have 0.15 states per eV and atom at the Fermi level.", "The resistivity times λ is 23.2 × 10⁻¹⁶ Ω m² along b, 117 at 12° from [10−1] and 248 at 20° from [101], with a harmonic mean of 53.9.", "The remaining notes are on the crystal's structure and ground state.", "The magnetic order is undecided, since the lowest states are too close to rank with confidence."]}, "run_times": {"this_property": ["r²SCAN single point with band energies, 6 runs (12 atoms, 432 k-points, spin-polarised): from 29 s (bands at 110 k-points) to 38 s (bands at 389 k-points) on 16 vCPUs (AMD EPYC), summing to 3.4 min.", "BoltzTraP2, band interpolation and Boltzmann transport, 3 runs (12 atoms): from 3 s (8 bands, 110 irreducible k-points) to 4 s (10 bands, 779 irreducible k-points) on 4 vCPUs (AMD EPYC), summing to 10 s.", "Together these used 56 vCPU-minutes."]}}